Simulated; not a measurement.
{"material": "amorphous SiO₂/largely crystalline HfO₂ with an oxide layer of 75% Ta and 25% Nb", "family": "dipole layers between amorphous silica and largely crystalline hafnia", "design": {"dopant": "Ta", "codopant": "Nb", "share": 25}, "added_cations_1e14_per_cm2": {"Nb": 1.81, "Ta": 5.44}, "method": "Learned potentials made this structure. NEP89 quenched the two films, and PET-MAD relaxed them, and then, with every mass set to 25 u, melted the middle of the stack at 5000 K, held it at 3200 K for 4.5 ps, cooled it to 1400 K in 9 ps and then to 100 K, and relaxed it. r²SCAN at 500 eV (PAW, Γ point, dipole correction) then relaxed it for up to 12 steps, towards 0.12 eV/Å. Atoms tagged 0 stayed where the potentials put them, and those tagged 2 moved as one body. The undoped stacks' and crystalline oxides' values were calculated beforehand in the DFT code, with the same PAW files. A threshold shift is the vacuum step of a blank, which is the same stack with a layer of HfO₂, less this stack's.", "check_against_measurements": "This method missed its check: for six elements, differences between mean shifts were 0.32 V off, where 0.25 was allowed and predicting no change gives 0.44. That supports a large change's direction, and not its size. The other quantities are unchecked. No measured shift was compared for Nb.", "limits": "There is no silicon channel, gate metal or fixed charge, and the layer was put at the interface by hand. The potentials have no explicit long-range electrostatics. PET-MAD's energies favour large dipoles more than r²SCAN's do, so it probably exaggerates differences between layers. The slab's free faces can set its gap. The melt's height is fixed by an assumed volume for each oxide, which the added thickness mostly repeats.", "note": "This is one small glass. Its step scatters from glass to glass by 0.6 to 1.2 V, depending on the layer, so only the mean of many is a prediction. A state's shares are as the DFT code divides it among the atoms, and another division would give other shares.", "zero_of_the_shifts": "The blank only adds HfO₂ to HfO₂, which should shift nothing, yet its vacuum step lies 0.26 ± 0.05 V from that of the stack with no layer, for an unknown cause. So the zero of these shifts is unsure by about that much, and those from the blank were mostly more negative than the measured ones. This layer's mean shift is negative from the blank and positive from the stack with no layer, so the calculation doesn't show which way it moves a threshold.", "threshold_shift_of_all_cells_V": {"mean": -0.196, "standard_error": 0.076, "cells": 127, "mean_from_the_stack_with_no_layer": 0.067}, "r2SCAN": {"vacuum_step_hafnia_less_silica_eV": -2.898, "slab_gap_eV": 2.298, "highest_filled_state_shares": {"O": 0.95, "Si": 0.05, "Hf": 0.0, "Ta": 0.0, "Nb": 0.0}, "lowest_empty_state_shares": {"O": 0.33, "Si": 0.01, "Hf": 0.03, "Ta": 0.19, "Nb": 0.45}, "threshold_shift_V": 2.131, "largest_force_left_eV_per_angstrom": 0.142, "dopants": {"Nb": {"effective_coordination_number": 4.48, "oxygen_bond_angstrom": 1.903, "share_of_its_oxygens_on_Si": 0.2, "share_of_its_oxygens_on_Hf": 0.5}, "Ta": {"effective_coordination_number": 4.96, "oxygen_bond_angstrom": 1.934, "share_of_its_oxygens_on_Si": 0.24, "share_of_its_oxygens_on_Hf": 0.59}}, "Si_O_Si_bridges": 43, "oxygens_on_one_Si": 11, "O_O_bonds": 0}, "structure_from_the_learned_potentials": {"cell_angstrom": [10.5, 10.5, 30.0], "elements": "O Si Si O O Si Si O O Si O O O O O O Si Si O O O O O Si O O O O O Si O O Si Si Si O O O O O Si O Si O O Si O Si O O O O O O Si Si Si O Si O Si O O O O O Si Si Si O O O O O Hf O O O O O Hf O Hf O Hf O O O O Hf O O O O O Hf O Hf Hf O Hf O O Hf Hf O O O O Hf O O Hf O O Hf Hf O Hf Hf O Hf Hf O O O Hf O O O O Hf O Hf O O Hf Hf O O O O O O O Ta Ta O O O O O O O O O O Ta Nb O O Ta O O Ta O O Nb O Ta O O", "tags": "1000100101101101111100110000111110100111001011001001100111001011001001112222122121212212112222211222212112121122122112121111112121122112221111111111111111111111111111111111", "positions_angstrom": [[1.093, 3.288, 11.112], [0.858, 0.258, 6.667], [0.683, 7.931, 6.319], [0.767, 7.976, 7.949], [0.195, 4.521, 16.392], [5.648, 7.048, 6.573], [1.409, 3.101, 6.732], [2.406, 6.446, 10.78], [6.904, 7.275, 5.521], [3.423, 1.324, 13.532], [8.884, 1.494, 10.437], [8.52, 2.298, 8.194], [6.923, 1.904, 13.626], [5.87, 0.15, 11.916], [2.857, 6.079, 8.039], [3.432, 10.206, 13.5], [3.507, 5.495, 13.793], [6.086, 1.73, 12.231], [10.442, 0.018, 11.98], [1.639, 8.704, 10.352], [10.346, 3.455, 6.474], [1.143, 9.414, 5.785], [2.021, 1.853, 12.964], [9.353, 0.038, 10.736], [4.306, 6.373, 5.917], [8.108, 4.556, 6.973], [7.948, 8.412, 7.606], [8.141, 2.042, 5.721], [8.19, 9.599, 11.489], [7.994, 2.843, 9.843], [10.246, 6.611, 11.026], [0.529, 4.997, 9.227], [5.537, 6.533, 11.553], [8.178, 8.204, 5.985], [6.592, 9.45, 11.178], [1.36, 10.481, 8.19], [1.685, 6.778, 5.791], [4.565, 2.12, 12.688], [6.356, 9.464, 9.595], [1.146, 8.002, 12.751], [8.206, 0.493, 6.275], [6.148, 6.028, 7.722], [9.928, 4.042, 15.033], [6.993, 0.261, 7.37], [2.399, 4.592, 13.039], [1.191, 7.393, 11.247], [1.627, 2.932, 8.319], [8.802, 3.104, 6.798], [9.902, 9.62, 9.546], [5.395, 8.51, 7.303], [6.852, 3.969, 9.224], [9.018, 4.03, 10.544], [4.87, 6.284, 10.098], [9.749, 0.4, 6.789], [2.838, 5.842, 6.444], [1.57, 3.814, 9.652], [9.66, 5.418, 10.0], [6.966, 5.845, 12.065], [6.639, 9.308, 8.038], [1.596, 1.596, 6.099], [1.445, 3.326, 12.69], [2.412, 4.269, 6.159], [4.524, 6.078, 12.692], [6.756, 2.473, 11.013], [9.667, 7.594, 5.795], [8.064, 9.692, 5.28], [3.361, 5.828, 9.604], [0.899, 9.18, 9.04], [7.376, 5.182, 8.29], [8.501, 6.092, 9.082], [8.855, 2.937, 15.456], [3.134, 4.253, 9.83], [4.586, 6.515, 22.909], [4.256, 8.264, 24.72], [3.107, 10.015, 24.294], [7.065, 4.765, 24.673], [8.543, 4.682, 21.178], [9.509, 8.268, 24.717], [7.107, 10.018, 22.714], [0.666, 8.175, 20.97], [0.444, 1.265, 23.187], [0.892, 6.37, 18.759], [5.7, 4.764, 23.195], [5.979, 8.371, 21.006], [3.11, 3.014, 24.291], [1.812, 4.77, 24.67], [0.648, 9.473, 14.785], [7.113, 6.509, 22.712], [2.825, 9.386, 16.183], [9.853, 1.6, 18.837], [4.583, 3.015, 22.901], [4.582, 10.018, 22.909], [9.835, 6.518, 22.904], [1.811, 1.265, 24.66], [9.508, 4.77, 24.72], [2.158, 9.882, 20.608], [0.239, 3.495, 13.762], [8.363, 6.515, 24.297], [5.698, 1.267, 23.198], [9.506, 1.261, 24.715], [8.362, 3.016, 24.302], [5.954, 4.794, 20.997], [1.858, 3.019, 22.707], [4.728, 1.45, 19.517], [4.954, 4.705, 18.985], [7.114, 3.015, 22.716], [3.247, 8.229, 20.882], [9.834, 3.019, 22.912], [8.547, 1.458, 20.555], [9.95, 8.167, 19.217], [9.828, 10.015, 22.899], [7.067, 8.265, 24.666], [1.893, 2.918, 20.564], [1.858, 10.012, 22.707], [1.862, 6.514, 22.707], [7.442, 3.164, 20.608], [7.612, 6.353, 20.733], [4.252, 1.269, 24.72], [4.836, 8.104, 19.438], [3.11, 6.514, 24.295], [5.77, 5.136, 17.066], [2.433, 8.698, 14.286], [1.996, 6.564, 20.508], [6.382, 6.418, 19.09], [3.752, 9.886, 19.045], [0.734, 3.347, 18.92], [0.449, 4.769, 23.193], [1.217, 4.792, 21.088], [1.815, 8.267, 24.664], [6.115, 2.476, 16.18], [8.498, 8.286, 20.692], [8.362, 10.014, 24.296], [7.064, 1.269, 24.675], [7.572, 10.168, 20.682], [1.303, 9.363, 18.797], [4.255, 4.761, 24.714], [0.448, 8.268, 23.189], [5.696, 8.266, 23.195], [6.786, 6.8, 15.116], [6.02, 1.236, 21.12], [6.082, 2.952, 19.053], [9.078, 10.06, 19.074], [0.663, 1.2, 20.667], [8.529, 8.184, 17.448], [8.802, 7.964, 13.499], [10.076, 4.877, 18.233], [9.857, 9.576, 13.495], [8.507, 5.531, 17.128], [5.954, 8.089, 11.773], [3.441, 1.857, 15.09], [8.432, 1.044, 17.232], [4.312, 4.488, 14.782], [0.888, 1.043, 17.51], [8.832, 3.442, 18.818], [3.744, 6.34, 19.4], [6.392, 10.378, 19.018], [5.948, 8.281, 17.575], [4.371, 3.162, 16.115], [7.834, 6.43, 13.654], [9.058, 5.258, 14.316], [6.768, 10.276, 15.872], [2.447, 0.026, 17.548], [8.834, 0.279, 14.373], [9.129, 6.282, 19.344], [7.593, 1.542, 15.357], [3.797, 1.425, 17.628], [3.602, 4.036, 17.522], [7.487, 9.797, 17.501], [3.722, 3.349, 19.952], [6.948, 6.553, 17.091], [3.166, 1.136, 20.778], [2.959, 6.8, 14.559]]}, "structure_after_r2SCAN": {"cell_angstrom": [10.5, 10.5, 30.0], "elements": "O Si Si O O Si Si O O Si O O O O O O Si Si O O O O O Si O O O O O Si O O Si Si Si O O O O O Si O Si O O Si O Si O O O O O O Si Si Si O Si O Si O O O O O Si Si Si O O O O O Hf O O O O O Hf O Hf O Hf O O O O Hf O O O O O Hf O Hf Hf O Hf O O Hf Hf O O O O Hf O O Hf O O Hf Hf O Hf Hf O Hf Hf O O O Hf O O O O Hf O Hf O O Hf Hf O O O O O O O Ta Ta O O O O O O O O O O Ta Nb O O Ta O O Ta O O Nb O Ta O O", "tags": "1000100101101101111100110000111110100111001011001001100111001011001001112222122121212212112222211222212112121122122112121111112121122112221111111111111111111111111111111111", "positions_angstrom": [[1.059, 3.121, 11.055], [0.858, 0.258, 6.667], [0.683, 7.931, 6.319], [0.767, 7.976, 7.949], [0.203, 4.022, 16.352], [5.648, 7.048, 6.573], [1.409, 3.101, 6.732], [2.462, 6.42, 10.787], [6.904, 7.275, 5.521], [3.544, 1.134, 13.492], [8.776, 1.376, 10.428], [8.52, 2.298, 8.194], [7.189, 1.553, 13.536], [5.9, 0.031, 11.844], [2.857, 6.079, 8.039], [3.596, 10.016, 13.5], [3.535, 5.27, 13.623], [6.212, 1.574, 12.221], [10.367, -0.054, 12.043], [1.652, 8.665, 10.334], [10.346, 3.455, 6.474], [1.143, 9.414, 5.785], [2.241, 1.604, 12.691], [9.31, -0.049, 10.774], [4.306, 6.373, 5.917], [8.108, 4.556, 6.973], [7.948, 8.412, 7.606], [8.141, 2.042, 5.721], [8.207, 9.396, 11.502], [7.974, 2.806, 9.83], [10.258, 6.551, 11.008], [0.541, 4.962, 9.247], [5.614, 6.367, 11.481], [8.178, 8.204, 5.985], [6.606, 9.283, 11.173], [1.36, 10.481, 8.19], [1.685, 6.778, 5.791], [4.772, 1.991, 12.861], [6.377, 9.363, 9.598], [1.118, 7.93, 12.687], [8.206, 0.493, 6.275], [6.148, 6.028, 7.722], [9.974, 3.514, 14.975], [6.993, 0.261, 7.37], [2.408, 4.342, 12.947], [1.202, 7.329, 11.174], [1.627, 2.932, 8.319], [8.802, 3.104, 6.798], [9.911, 9.58, 9.577], [5.395, 8.51, 7.303], [6.852, 3.969, 9.224], [9.025, 3.969, 10.54], [4.908, 6.206, 10.033], [9.749, 0.4, 6.789], [2.838, 5.842, 6.444], [1.567, 3.766, 9.66], [9.657, 5.362, 9.99], [7.076, 5.712, 11.952], [6.639, 9.308, 8.038], [1.596, 1.596, 6.099], [1.519, 3.034, 12.599], [2.412, 4.269, 6.159], [4.638, 5.731, 12.56], [6.741, 2.459, 11.025], [9.667, 7.594, 5.795], [8.064, 9.692, 5.28], [3.382, 5.784, 9.581], [0.899, 9.18, 9.04], [7.376, 5.182, 8.29], [8.505, 6.067, 9.096], [8.978, 2.352, 15.457], [3.121, 4.22, 9.857], [4.547, 5.834, 22.855], [4.217, 7.583, 24.666], [3.069, 9.333, 24.24], [7.026, 4.084, 24.62], [8.496, 4.027, 21.134], [9.47, 7.586, 24.664], [7.069, 9.337, 22.661], [0.621, 7.493, 20.932], [0.405, 0.584, 23.134], [0.858, 5.715, 18.719], [5.662, 4.083, 23.142], [5.943, 7.698, 20.94], [3.072, 2.333, 24.238], [1.774, 4.089, 24.616], [0.772, 9.374, 14.696], [7.075, 5.828, 22.659], [2.863, 8.816, 16.14], [9.784, 0.957, 18.781], [4.545, 2.334, 22.847], [4.543, 9.336, 22.856], [9.796, 5.837, 22.851], [1.772, 0.584, 24.606], [9.47, 4.089, 24.667], [2.126, 9.197, 20.574], [0.39, 3.001, 13.765], [8.325, 5.834, 24.244], [5.66, 0.586, 23.145], [9.468, 0.579, 24.662], [8.323, 2.335, 24.249], [5.922, 4.131, 20.939], [1.819, 2.338, 22.654], [4.671, 0.801, 19.45], [4.927, 4.044, 18.945], [7.075, 2.334, 22.662], [3.21, 7.54, 20.862], [9.795, 2.338, 22.858], [8.494, 0.792, 20.51], [9.894, 7.528, 19.177], [9.789, 9.334, 22.845], [7.028, 7.583, 24.612], [1.846, 2.24, 20.505], [1.819, 9.331, 22.653], [1.824, 5.833, 22.654], [7.41, 2.504, 20.55], [7.573, 5.7, 20.678], [4.214, 0.588, 24.666], [4.782, 7.422, 19.388], [3.072, 5.833, 24.242], [5.724, 4.512, 16.969], [2.517, 8.524, 14.182], [1.95, 5.887, 20.461], [6.348, 5.753, 19.024], [3.698, 9.176, 19.027], [0.684, 2.694, 18.867], [0.41, 4.088, 23.139], [1.168, 4.115, 21.041], [1.776, 7.586, 24.611], [6.096, 1.992, 15.996], [8.465, 7.634, 20.664], [8.323, 9.333, 24.242], [7.026, 0.588, 24.621], [7.512, 9.506, 20.62], [1.247, 8.662, 18.778], [4.216, 4.079, 24.661], [0.409, 7.587, 23.136], [5.658, 7.585, 23.142], [6.865, 6.26, 15.056], [5.968, 0.551, 21.07], [6.044, 2.293, 18.992], [9.005, 9.398, 19.008], [0.616, 0.534, 20.659], [8.44, 7.555, 17.364], [8.969, 7.528, 13.546], [10.044, 4.247, 18.178], [9.953, 9.236, 13.425], [8.457, 4.898, 17.092], [5.935, 7.937, 11.766], [3.395, 1.695, 15.032], [8.373, 0.458, 17.219], [4.311, 4.356, 14.713], [0.803, 0.36, 17.519], [8.782, 2.81, 18.777], [3.702, 5.658, 19.368], [6.336, 9.742, 18.948], [5.889, 7.639, 17.515], [4.465, 2.967, 15.946], [7.968, 6.016, 13.593], [9.088, 4.7, 14.227], [6.666, 9.79, 15.85], [2.385, -0.628, 17.546], [8.763, -0.331, 14.442], [9.087, 5.642, 19.293], [7.621, 1.044, 15.306], [3.668, 0.746, 17.671], [3.582, 3.414, 17.471], [7.415, 9.207, 17.418], [3.683, 2.706, 19.919], [6.929, 5.956, 17.018], [3.115, 0.466, 20.716], [2.972, 6.609, 14.292]]}, "run_times": ["melt and quench of 2 cells with the learned potential PET-MAD, 64 runs (172 atoms): 3,466 to 6,627 s each on 4 vCPUs (AMD EPYC, Intel Xeon).", "r²SCAN relaxation, 128 runs (172 atoms): 137 to 808 s each on 16 vCPUs (AMD EPYC, Intel Xeon).", "HSE06 single point, 4 runs (172 atoms): 474 to 618 s each on 16 vCPUs (AMD EPYC)."]}